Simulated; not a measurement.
{"material": "amorphous SiO₂/largely crystalline HfO₂ with an oxide layer of 75% Gd and 25% Zr", "family": "dipole layers between amorphous silica and largely crystalline hafnia", "design": {"dopant": "Zr", "codopant": "Gd", "share": 75}, "added_cations_1e14_per_cm2": {"Gd": 5.44, "Zr": 1.81}, "method": "Learned potentials made this structure. NEP89 quenched the two films, and PET-MAD relaxed them, and then, with every mass set to 25 u, melted the middle of the stack at 5000 K, held it at 3200 K for 4.5 ps, cooled it to 1400 K in 9 ps and then to 100 K, and relaxed it. r²SCAN in VASP at 420 eV (PAW, Γ point, dipole correction) then relaxed it for up to 12 steps, towards 0.12 eV/Å. Atoms tagged 0 stayed where the potentials put them, and those tagged 2 moved as one body. A threshold shift is the vacuum step of a blank, which is the same stack with a layer of HfO₂, less this stack's. The learned potential is poor for open 4f shells, so it melted Y in place of Gd, and only the DFT relaxation tells the two apart. There Gd is trivalent, with its 4f electrons held in the core, so their levels are left out of the gap. Our DFT code has no PAW file of Eu, Gd or Yb with 4f in the core, so VASP calculated these cells. The undoped ones are our DFT code's.", "check_against_measurements": "This method missed its check: for six elements, differences between mean shifts were 0.32 V off, where 0.25 was allowed and predicting no change gives 0.44. That supports a large change's direction, and not its size. The other quantities are unchecked. Measured with Gd alone, in other stacks: about −0.35 V from a cap of unknown dose, though +0.11 V without the gate's silicon overlayer (Caraveo-Frescas et al., Applied Physics Letters, 2012). No measured shift was compared for Zr.", "limits": "There is no silicon channel, gate metal or fixed charge, and the layer was put at the interface by hand. The potentials have no explicit long-range electrostatics. PET-MAD's energies favour large dipoles more than r²SCAN's do, so it probably exaggerates differences between layers. The slab's free faces can set its gap. The melt's height is fixed by an assumed volume for each oxide, which the added thickness mostly repeats.", "note": "This is one small glass. Its step scatters from glass to glass by 0.6 to 1.2 V, depending on the layer, so only the mean of many is a prediction. A state's shares are of its weight inside VASP's PAW spheres, and another division would give other shares.", "zero_of_the_shifts": "The blank only adds HfO₂ to HfO₂, which should shift nothing, yet its vacuum step lies 0.26 ± 0.05 V from that of the stack with no layer, for an unknown cause. So the zero of these shifts is unsure by about that much, and those from the blank were mostly more negative than the measured ones. This layer's mean shift is negative from the blank and positive from the stack with no layer, so the calculation doesn't show which way it moves a threshold.", "threshold_shift_of_all_cells_V": {"mean": -0.244, "standard_error": 0.07, "cells": 128, "mean_from_the_stack_with_no_layer": 0.021}, "r2SCAN": {"vacuum_step_hafnia_less_silica_eV": -0.279, "slab_gap_eV": 3.627, "highest_filled_state_shares": {"Si": 0.0, "O": 0.94, "Hf": 0.06, "Zr": 0.0, "Gd": 0.0}, "lowest_empty_state_shares": {"Si": 0.0, "O": 0.15, "Hf": 0.45, "Zr": 0.29, "Gd": 0.11}, "threshold_shift_V": -1.2, "largest_force_left_eV_per_angstrom": 0.495, "dopants": {"Gd": {"effective_coordination_number": 5.56, "oxygen_bond_angstrom": 2.313, "share_of_its_oxygens_on_Si": 0.39, "share_of_its_oxygens_on_Hf": 0.75}, "Zr": {"effective_coordination_number": 5.36, "oxygen_bond_angstrom": 2.089, "share_of_its_oxygens_on_Si": 0.0, "share_of_its_oxygens_on_Hf": 1.0}}, "Si_O_Si_bridges": 42, "oxygens_on_one_Si": 12, "O_O_bonds": 0}, "structure_from_the_learned_potentials": {"cell_angstrom": [10.5, 10.5, 29.0], "elements": "Si O Si O O O O O O Si O O Si O O O Si O O O Si O O O Si O O O O O Si O Si Si Si Si Si Si O O O O O Si Si O O O Si O O Si O Si Si O O Si O Si O O O O Si O O O O O Si O O Hf O O O O O O O O Hf Hf O Hf O O Hf O O O O O O O O O Hf Hf Hf Hf Hf Hf Hf O Hf O O O O O Hf Hf Hf Hf O O O Hf O O O Hf O O O Hf O O O O O Hf Hf O O O O Hf O Hf O O O O Zr O O O O O O Zr Gd Gd O Gd Gd O Gd O O O Gd", "tags": "001010011000010001111111000001010000111000110110110101100110010001101110211221221112112121212112221212111221111211212211222211222212122112121221111111111111111111111", "positions_angstrom": [[4.132, 8.754, 5.748], [2.688, 8.373, 5.046], [0.351, 8.002, 13.104], [7.721, 10.191, 6.109], [9.898, 8.602, 11.853], [3.812, 10.216, 6.355], [1.936, 1.716, 5.866], [4.956, 1.916, 9.969], [5.671, 8.397, 13.963], [5.612, 3.394, 6.459], [0.353, 2.418, 7.956], [10.269, 0.332, 6.462], [8.254, 7.881, 8.283], [9.313, 2.93, 10.109], [8.756, 3.938, 7.718], [3.432, 5.638, 8.166], [9.342, 2.672, 8.549], [2.92, 0.28, 10.515], [5.167, 8.764, 11.548], [6.015, 2.534, 12.91], [4.738, 8.453, 9.982], [4.244, 4.512, 10.324], [0.188, 1.728, 12.045], [1.418, 6.164, 9.788], [0.407, 1.832, 6.418], [3.043, 1.366, 8.135], [9.001, 9.326, 8.266], [4.945, 4.82, 6.036], [0.233, 7.231, 5.367], [1.235, 9.27, 13.607], [9.237, 6.753, 5.806], [3.219, 7.969, 9.753], [8.638, 3.799, 6.091], [2.546, 6.866, 8.791], [3.883, 5.871, 6.611], [1.753, 7.31, 5.893], [0.643, 5.827, 11.181], [7.548, 2.483, 13.477], [4.902, 9.857, 9.161], [9.83, 2.774, 5.59], [2.514, 5.866, 5.716], [5.71, 3.415, 8.064], [9.54, 6.155, 11.116], [3.15, 2.412, 14.591], [7.04, 8.724, 5.89], [0.127, 0.059, 16.708], [1.218, 6.803, 12.38], [8.46, 1.379, 8.071], [5.365, 3.447, 9.639], [8.673, 3.226, 12.59], [4.424, 7.41, 6.636], [8.772, 7.558, 11.268], [5.634, 8.903, 5.085], [5.436, 5.584, 10.693], [9.956, 3.053, 11.592], [9.16, 6.843, 7.429], [8.917, 5.226, 5.378], [3.942, 0.738, 9.405], [8.035, 7.701, 9.848], [3.354, 1.25, 6.567], [6.888, 8.104, 7.411], [0.576, 4.259, 11.585], [7.098, 3.296, 5.794], [4.581, 2.198, 6.055], [8.854, 0.055, 7.221], [5.426, 6.131, 12.294], [7.701, 0.915, 13.953], [1.863, 7.658, 7.513], [6.565, 4.431, 10.326], [5.51, 6.975, 9.825], [5.963, 7.715, 12.535], [8.114, 7.74, 5.143], [9.111, 1.555, 23.9], [8.377, 4.09, 16.452], [8.682, 3.059, 18.238], [6.302, 1.553, 23.95], [9.112, 5.057, 23.898], [2.636, 8.523, 20.297], [1.372, 3.304, 22.138], [3.867, 8.554, 23.901], [7.824, 8.46, 19.947], [7.717, 5.894, 15.549], [3.653, 10.187, 19.812], [10.406, 10.302, 23.527], [8.233, 6.167, 17.929], [4.62, 1.124, 17.181], [3.862, 1.56, 23.896], [10.42, 7.506, 19.216], [7.739, 1.555, 22.427], [9.612, 2.572, 15.829], [3.903, 6.803, 21.941], [4.34, 2.787, 18.361], [9.117, 8.556, 23.901], [5.934, 8.124, 17.181], [5.121, 8.626, 19.649], [3.859, 5.058, 23.902], [6.301, 5.053, 23.951], [3.896, 3.311, 21.941], [8.778, 6.73, 19.845], [5.156, 6.804, 23.527], [0.792, 3.17, 16.802], [2.49, 5.055, 22.425], [9.481, 1.674, 19.529], [9.241, 7.055, 16.13], [3.93, 6.925, 19.836], [6.622, 3.304, 22.137], [10.408, 6.804, 23.522], [4.106, 10.032, 15.48], [8.542, 8.764, 16.89], [7.695, 1.739, 20.363], [0.83, 2.731, 18.724], [9.148, 3.303, 21.943], [2.727, 3.324, 19.374], [4.629, 8.047, 15.659], [7.738, 5.055, 22.427], [6.718, 9.493, 18.526], [9.151, 10.303, 21.943], [1.052, 5.055, 23.948], [7.544, 7.626, 12.32], [10.158, 9.325, 18.334], [1.051, 1.553, 23.954], [6.308, 8.556, 23.952], [6.625, 10.303, 22.135], [5.151, 3.305, 23.525], [3.207, 3.931, 14.137], [2.294, 4.429, 17.354], [6.627, 6.806, 22.14], [5.159, 10.303, 23.525], [1.375, 10.305, 22.139], [3.901, 10.301, 21.944], [4.657, 2.215, 15.33], [9.151, 6.806, 21.94], [3.104, 10.453, 17.835], [2.494, 8.556, 22.427], [2.488, 1.555, 22.428], [6.499, 4.038, 17.246], [2.761, 5.139, 20.217], [1.378, 6.806, 22.133], [8.512, 0.221, 18.395], [10.402, 3.303, 23.527], [2.788, 1.524, 20.305], [7.743, 8.555, 22.428], [1.058, 8.553, 23.95], [6.412, 0.358, 16.606], [7.858, 4.991, 20.35], [4.972, 6.025, 15.717], [1.961, 6.384, 16.758], [0.275, 0.164, 19.573], [9.928, 7.464, 14.298], [7.346, 3.385, 14.828], [3.324, 7.123, 17.891], [5.455, 0.512, 18.991], [3.201, 1.244, 13.45], [6.207, 6.022, 17.403], [1.679, 0.362, 12.138], [1.859, 9.749, 15.816], [2.727, 7.564, 15.3], [5.341, 4.346, 14.353], [8.572, 0.551, 16.076], [2.048, 1.969, 15.714], [5.41, 0.519, 13.933], [0.65, 7.954, 16.824], [10.375, 5.135, 16.447], [5.436, 5.686, 19.196], [6.619, 3.425, 19.468]]}, "structure_after_r2SCAN": {"cell_angstrom": [10.5, 10.5, 29.0], "elements": "Si O Si O O O O O O Si O O Si O O O Si O O O Si O O O Si O O O O O Si O Si Si Si Si Si Si O O O O O Si Si O O O Si O O Si O Si Si O O Si O Si O O O O Si O O O O O Si O O Hf O O O O O O O O Hf Hf O Hf O O Hf O O O O O O O O O Hf Hf Hf Hf Hf Hf Hf O Hf O O O O O Hf Hf Hf Hf O O O Hf O O O Hf O O O Hf O O O O O Hf Hf O O O O Hf O Hf O O O O Zr O O O O O O Zr Gd Gd O Gd Gd O Gd O O O Gd", "tags": "001010011000010001111111000001010000111000110110110101100110010001101110211221221112112121212112221212111221111211212211222211222212122112121221111111111111111111111", "positions_angstrom": [[4.132, 8.754, 5.748], [2.688, 8.373, 5.046], [0.356, 7.886, 13.107], [7.721, 10.191, 6.109], [9.91, 8.539, 11.875], [3.812, 10.216, 6.355], [1.936, 1.716, 5.866], [4.975, 1.864, 9.94], [5.608, 8.126, 14.049], [5.612, 3.394, 6.459], [0.353, 2.418, 7.956], [10.269, 0.332, 6.462], [8.254, 7.881, 8.283], [9.352, 2.908, 10.109], [8.756, 3.938, 7.718], [3.432, 5.638, 8.166], [9.342, 2.672, 8.549], [2.932, 0.188, 10.461], [5.168, 8.676, 11.592], [6.261, 2.152, 13.041], [4.773, 8.41, 10.008], [4.244, 4.47, 10.284], [0.389, 1.661, 11.906], [1.4, 6.16, 9.754], [0.407, 1.832, 6.418], [3.043, 1.366, 8.135], [9.001, 9.326, 8.266], [4.945, 4.82, 6.036], [0.233, 7.231, 5.367], [1.263, 9.098, 13.682], [9.237, 6.753, 5.806], [3.247, 7.94, 9.753], [8.638, 3.799, 6.091], [2.546, 6.866, 8.791], [3.883, 5.871, 6.611], [1.753, 7.31, 5.893], [0.65, 5.79, 11.153], [7.82, 2.122, 13.495], [4.95, 9.81, 9.164], [9.83, 2.774, 5.59], [2.514, 5.866, 5.716], [5.71, 3.415, 8.064], [9.542, 6.112, 11.122], [3.392, 2.092, 14.678], [7.04, 8.724, 5.89], [0.246, -0.066, 16.877], [1.257, 6.746, 12.342], [8.46, 1.379, 8.071], [5.363, 3.399, 9.635], [8.836, 3.032, 12.626], [4.424, 7.41, 6.636], [8.768, 7.514, 11.286], [5.634, 8.903, 5.085], [5.448, 5.529, 10.677], [10.073, 2.97, 11.562], [9.16, 6.843, 7.429], [8.917, 5.226, 5.378], [3.965, 0.686, 9.387], [8.064, 7.686, 9.849], [3.354, 1.25, 6.567], [6.888, 8.104, 7.411], [0.622, 4.227, 11.559], [7.098, 3.296, 5.794], [4.581, 2.198, 6.055], [8.854, 0.055, 7.221], [5.436, 6.039, 12.254], [8.097, 0.561, 13.923], [1.863, 7.658, 7.513], [6.568, 4.352, 10.336], [5.527, 6.923, 9.804], [5.939, 7.585, 12.572], [8.114, 7.74, 5.143], [9.481, 1.281, 23.913], [8.691, 3.881, 16.42], [8.915, 2.624, 18.06], [6.672, 1.279, 23.963], [9.482, 4.784, 23.91], [3.021, 8.24, 20.338], [1.742, 3.03, 22.151], [4.237, 8.28, 23.914], [8.41, 8.138, 19.733], [7.914, 5.584, 15.519], [4.026, 9.9, 19.871], [10.776, 10.028, 23.539], [8.492, 5.883, 17.921], [4.795, 0.796, 17.246], [4.232, 1.286, 23.909], [10.914, 6.918, 18.953], [8.11, 1.281, 22.44], [10.075, 2.535, 15.723], [4.273, 6.529, 21.954], [4.538, 2.509, 18.394], [9.488, 8.282, 23.913], [6.108, 7.816, 17.176], [5.539, 8.308, 19.716], [4.229, 4.784, 23.914], [6.671, 4.779, 23.964], [4.267, 3.037, 21.954], [9.236, 6.343, 19.81], [5.526, 6.53, 23.54], [1.103, 3.015, 16.867], [2.861, 4.782, 22.438], [9.774, 1.343, 19.465], [9.368, 6.872, 16.081], [4.3, 6.64, 19.881], [6.992, 3.031, 22.15], [10.779, 6.53, 23.535], [4.239, 9.701, 15.71], [8.602, 8.509, 16.937], [8.06, 1.516, 20.387], [1.084, 2.47, 18.778], [9.518, 3.029, 21.956], [2.984, 3.037, 19.468], [4.61, 7.667, 15.833], [8.109, 4.781, 22.439], [7.019, 9.116, 18.443], [9.521, 10.029, 21.956], [1.423, 4.781, 23.961], [7.529, 7.585, 12.324], [10.223, 9.01, 18.33], [1.422, 1.279, 23.967], [6.678, 8.282, 23.965], [6.996, 10.03, 22.148], [5.522, 3.031, 23.537], [3.494, 3.587, 14.172], [2.482, 4.311, 17.524], [6.997, 6.532, 22.153], [5.529, 10.029, 23.538], [1.745, 10.031, 22.151], [4.272, 10.027, 21.957], [4.872, 1.898, 15.452], [9.522, 6.532, 21.953], [3.298, 10.209, 17.998], [2.864, 8.282, 22.44], [2.858, 1.281, 22.44], [6.754, 3.77, 17.181], [3.084, 4.877, 20.262], [1.748, 6.532, 22.146], [8.654, -0.044, 18.435], [10.772, 3.029, 23.54], [3.113, 1.23, 20.351], [8.114, 8.281, 22.441], [1.429, 8.279, 23.963], [6.576, 0.08, 16.444], [8.214, 4.699, 20.336], [5.191, 5.75, 15.773], [1.897, 6.29, 17.242], [0.45, -0.23, 19.584], [9.902, 7.276, 14.231], [7.673, 2.869, 14.969], [3.646, 6.958, 17.958], [5.77, 0.192, 18.932], [3.356, 0.846, 13.635], [6.461, 5.744, 17.407], [1.807, 0.206, 12.202], [1.955, 9.593, 15.827], [2.71, 7.244, 15.576], [5.65, 3.954, 14.605], [8.776, 0.642, 16.185], [2.33, 1.726, 15.877], [5.769, 0.114, 14.232], [0.631, 7.91, 16.724], [10.59, 5.036, 16.517], [5.733, 5.36, 19.22], [6.864, 3.128, 19.468]]}, "run_times": ["melt and quench of 2 cells with the learned potential PET-MAD, 64 runs (165 atoms): 2,067 to 12,737 s each on 4 vCPUs (AMD EPYC, Intel Xeon).", "r²SCAN relaxation in VASP, 128 runs (165 atoms): 1,001 to 4,158 s each on 16 vCPUs (AMD EPYC, Intel Xeon).", "HSE06 single point in VASP, 4 runs (165 atoms): 1,374 to 1,859 s each on 16 vCPUs (AMD EPYC, Intel Xeon)."]}